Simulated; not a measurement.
{"material": "amorphous TiO₂ on InAlAs₂", "family": "amorphous insulators on silicon, germanium and other cubic channels", "design": {"channel": "InAlAs2", "host": "Ti", "guest": null, "share": 0.1, "nitrogen": 0}, "what": "band alignment of amorphous TiO₂ and InAlAs₂(001), as the mean of 10 stacks", "method": "A stack is periodic, with two abrupt interfaces on InAlAs₂(001), and has no native oxide, interlayer or hydrogen. No fixed charge is added. Both of the channel's faces end in Al and In. The insulator has just enough extra anions to take the electrons of the faces' cut bonds. The channel is an unstrained, ordered cell of eight atoms, and not a random alloy. The insulator was melted and quenched between the faces by the learned potential PET-MAD, with every mass set to 25 u, under restraints that keep the channel whole, its back bonds free of anions, the anions apart and the film unpolarised. Then r²SCAN relaxed it for up to about eight steps at one k-point, with the channel's inner planes held, and lined up the two sides by the potentials at their atoms. The insulator's edges are medians over 6 cells of the glass alone, which PET-MAD quenched and r²SCAN relaxed. They are from PBE0 with 1/ε∞ of exact exchange, in one snapshot of PET-MAD's zero-point and 300 K vibrations. The channel's edges are HSE06's at r²SCAN's lattice, with the valence edge raised as spin–orbit coupling raises r²SCAN's. The code is our DFT code, but for the channel's lattice and spin–orbit shift and the glass's ε∞, which are VASP's. VASP is version 6.6.1, in our patched build r9 for the channel, and our patched build r10 for the permittivity. Stacks and cells of the glass are tested by their structures, with limits of our own, and those that fail are left out of the means. A stack fails if no chain of bonds leads through its insulator, if it holds a molecule of N₂, or if it partly crystallised. A cell of the glass fails for either of the last two reasons, and also counts as partly crystallised if neighbouring cations' bond-order vectors q₆ overlap by over 0.5 on average. One with a bond between two anions is also run in r²SCAN on 2×2×2 k-points, and fails unless it has a gap of at least 0.5 eV there. Any that fail several tests are counted under only one. The method's own check against measurements was made without these tests. In 4 of the 6 cells of the glass that count, the conduction edge passes over a different number of empty levels in the snapshot than at rest, so its shift with the vibrations is partly a change of level. PET-MAD gives forces in two ways, as the gradient of its energy and by a quicker direct prediction, which needn't agree with it. The glass alone was quenched with the gradient. The stacks, and the glasses in the method's own check against measurements, were quenched with the direct forces. On average, the middles of the stacks' films are 96% as dense as the glass. The optical permittivity is from r²SCAN in VASP.", "check_against_measurements": {"summary": "This method failed its check, against internal photoemission from one group on 12 channels and photoemission from seven groups on silicon. Between channels, a change in the insulator's conduction edge over the channel's valence edge was 0.68 eV off (root mean square), where 0.5 was allowed and predicting no change gives 0.70. A change of insulator was 0.69 eV off for electrons, against 0.64, and 0.87 for holes, against 0.92. Without silica, both were about twice as far off as predicting no change. Against internal photoemission, the conduction edges of insulators other than silica lay 0.5 eV too low on silicon, on average, and 0.5 eV too high on germanium. Barriers for holes were 0.7 eV too high on average, and Al₂O₃'s and HfO₂'s on silicon 0.9 to 2.3 eV too high. Nine of the alloy channels weren't compared, SiGe among them. The channel's gap, which the barrier for electrons subtracts, is unchecked, as are the density, the permittivity and the bonds.", "properties": {}}, "caveats": ["The potential feels no long-range field, and it sets where the ions near the interface end up, and so the interface's dipole. Melting eight pairs again in r²SCAN moved their mean barriers by up to 0.7 eV, and the standard errors leave that out.", "A stack has a gap if r²SCAN gives it over 0.3 eV at its one k-point. The others are averaged in, and the mean is unsound if they are the majority.", "By our own rule, a cell is partly crystallised if its cations' strongest Bragg peak is over half a perfect crystal's. Glassy ones have 0.15 to 0.4 of it, and some lie between.", "The hybrid's gaps of these glasses can miss those of real films by about 2 eV either way. Silica's is 9.9 eV against a measured 8.9 (Afanas'ev and Stesmans, 2000)."], "percent_of_stacks_with_a_gap": 100.0, "channel_gap_ev": 1.361, "values": {"electron_barrier_ev": 0.384, "hole_barrier_ev": 3.071, "insulator_gap_ev": 4.816, "density_g_cm3": 3.211, "optical_permittivity": 4.547}, "standard_errors_of_sampling": {"electron_barrier_ev": 0.046, "hole_barrier_ev": 0.065, "insulator_gap_ev": 0.05, "density_g_cm3": 0.07, "optical_permittivity": 0.113}, "standard_deviation_between_stacks_ev": 0.119, "with_the_glass_edges_from": {"r2scan": {"electron_barrier_ev": -0.361, "hole_barrier_ev": 2.319}, "hse06": {"electron_barrier_ev": 0.182, "hole_barrier_ev": 2.957}, "dielectric_dependent_pbe0_at_rest": {"electron_barrier_ev": 0.435, "hole_barrier_ev": 3.191}}, "tests_of_the_structures": {"stacks": {"calculated": 10, "passed": 10}, "cells_of_the_glass": {"calculated": 6, "passed": 6}}, "definitions": "The barrier for holes is the channel's valence edge less the insulator's, and that for electrons is the insulator's conduction edge less the channel's. By our own rule, the glass's valence edge passes over one filled level for every 20 anions, which in oxides usually puts it 0.2 to 0.7 eV under the highest, and with nitrogen can put it further. Its conduction edge passes over up to as many empty levels that are spread over fewer than ten atoms.", "run_times": ["r²SCAN and HSE06 on the channel's crystal in our DFT code (8 atoms): 322 s on 16 vCPUs (Intel Xeon).", "melt and quench of the insulator on the channel with PET-MAD, 10 runs (244 atoms): 1,185 to 1,393 s each on 16 vCPUs (AMD EPYC).", "r²SCAN relaxation of the stack in our DFT code, 10 runs (244 atoms): 188 to 841 s each on 16 vCPUs (AMD EPYC, Intel Xeon).", "melt, quench and vibrations of the glass with PET-MAD, on its energy's gradient, 6 runs (105 atoms): 2,261 to 3,244 s each on 4 vCPUs (Intel Xeon).", "r²SCAN relaxation of the glass in our DFT code, 6 runs (105 atoms): 160 to 539 s each on 16 vCPUs (AMD EPYC).", "levels of the glass in our DFT code, once with HSE06 and twice with dielectric-dependent PBE0, 6 runs (105 atoms): 272 to 1,364 s each on 16 vCPUs (AMD EPYC, Intel Xeon)."]}